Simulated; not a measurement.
{"material": "amorphous Tm₀.₆Al₀.₄O₁.₅ on GaN", "family": "amorphous insulators on GaN and silicon carbide", "design": {"channel": "GaN", "host": "Tm", "guest": "Al", "share": 0.4, "nitrogen": 0}, "what": "one periodic stack of amorphous Tm₀.₆Al₀.₄O₁.₅ and GaN(0001), with two interfaces", "formula": "Al18Ga120Tm26H18N120O75", "method": "Quenched from the melt with the learned potential PET-MAD, and partly relaxed in r²SCAN (our DFT code) with the channel's inner planes held. The barriers use this stack's line-up, HSE06 edges for the channel, and dielectric-dependent PBE0 edges for the vibrating glass. The channel is two mirrored halves, whose backs are capped with hydrogen and face each other across a gap.", "check_against_measurements": {"summary": "Barriers for holes were compared with 18 photoemission values from three groups, mostly of simple oxides on GaN. A change of insulator within one group's values was 0.63 eV off, against 1.03 eV for predicting no change, but among the metal oxides alone it was hardly better than predicting no change. Barriers for electrons failed the same check (1.6 eV off, no better than no change), and oxynitrides, the interface's own dipole and the other properties are unchecked.", "properties": {"barrier for holes": {"bar": "missed, with an error in a change of 0.63 eV, where 0.5 was allowed and predicting no change gives 1.03", "least_change_taken_as_resolved": "0.65 eV"}}, "failed": {"barrier for electrons": "an error in a change of 1.63 eV, against a bar of 0.50 and 1.60 for predicting no change"}}, "known_limit": "Against 12 measured cases on GaN and SiC, ten of this method's conduction edges were within about 0.8 eV, as often high as low. MgO's was about 3 eV too low, and that of an oxide of Al and Ti 1.5 eV too high. So a change in the barrier for electrons between insulators was no better than predicting none. Where our DFT code holds a lanthanide's 4f shell in the core, it uses pslibrary's PAW files with an added f projector. That projector was set by agreement with VASP, so a repeat in VASP isn't wholly independent.", "caveats": ["The learned potential treated Tm as Lu. DFT has Tm with its 4f shell in the core, so the edges leave out any 4f levels.", "By our own rule, a cell is partly crystallised if its cations' strongest Bragg peak is over half a perfect crystal's. Glassy ones have 0.15 to 0.4 of it, and some lie between.", "The hybrid's gaps of these glasses can miss those of real films by about 2 eV either way. Silica's is 9.9 eV against a measured 8.9 (Afanas'ev and Stesmans, 2000), and MgO's barriers on GaN are 2.3 eV for holes and 0.1 for electrons, against a measured 1.2 and 2.8 (Supardan and colleagues, 2019)."], "quench_ps": 13.8, "partly_crystallised": false, "strongest_bragg_peak_of_the_cations": 0.246, "barriers_ev": {"electrons": 2.152, "holes": 0.968}, "r2scan_gap_at_one_k_point_ev": 2.431, "largest_force_left_ev_angstrom": 0.102, "structure_from_learned_potential": {"lattice_angstrom": [[9.567, 5.524, 0.0], [-9.567, 5.524, 0.0], [0.0, 0.0, 44.581]], "sites_fractional": [["Ga", 0.9971, 0.5008, 0.6291], ["Ga", 0.1658, 0.8322, 0.6299], ["Ga", 0.9996, 0.006, 0.628], ["Ga", 0.168, 0.3399, 0.6236], ["Ga", 0.3332, 0.6681, 0.6284], ["Ga", 0.3351, 0.1737, 0.6285], ["Ga", 0.5016, 0.5037, 0.6262], ["Ga", 0.6683, 0.8355, 0.631], ["Ga", 0.5003, 0.0026, 0.6303], ["Ga", 0.6667, 0.335, 0.6317], ["Ga", 0.8317, 0.6681, 0.6319], ["Ga", 0.8303, 0.1675, 0.626], ["N", 0.1652, 0.6672, 0.6146], ["N", 0.3328, 0.0031, 0.6162], ["N", 0.1673, 0.1697, 0.6134], ["N", 0.3355, 0.505, 0.6128], ["N", 0.5023, 0.8363, 0.6156], ["N", 0.5031, 0.3358, 0.6148], ["N", 0.669, 0.6714, 0.6151], ["N", 0.831, 0.9995, 0.6143], ["N", 0.6642, 0.1695, 0.6148], ["N", 0.8304, 0.5021, 0.6157], ["N", 0.9987, 0.8359, 0.6166], ["N", 0.998, 0.336, 0.6135], ["Ga", 0.1664, 0.6666, 0.571], ["Ga", 0.3334, 0.0001, 0.5716], ["Ga", 0.1669, 0.1661, 0.57], ["Ga", 0.3343, 0.5017, 0.5696], ["Ga", 0.501, 0.8341, 0.5716], ["Ga", 0.5011, 0.3332, 0.5709], ["Ga", 0.6681, 0.6683, 0.5713], ["Ga", 0.8325, 0.999, 0.5706], ["Ga", 0.6655, 0.1673, 0.5711], ["Ga", 0.8323, 0.5001, 0.5718], ["Ga", 0.9995, 0.8328, 0.5718], ["Ga", 0.9992, 0.3342, 0.5699], ["N", 0.0, 0.5, 0.5567], ["N", 0.1667, 0.8333, 0.5567], ["N", 0.0, 0.0, 0.5567], ["N", 0.1667, 0.3333, 0.5567], ["N", 0.3333, 0.6667, 0.5567], ["N", 0.3333, 0.1667, 0.5567], ["N", 0.5, 0.5, 0.5567], ["N", 0.6667, 0.8333, 0.5567], ["N", 0.5, 0.0, 0.5567], ["N", 0.6667, 0.3333, 0.5567], ["N", 0.8333, 0.6667, 0.5567], ["N", 0.8333, 0.1667, 0.5567], ["Ga", 0.0, 0.5, 0.5128], ["Ga", 0.1667, 0.8333, 0.5128], ["Ga", 0.0, 0.0, 0.5128], ["Ga", 0.1667, 0.3333, 0.5128], ["Ga", 0.3333, 0.6667, 0.5128], ["Ga", 0.3333, 0.1667, 0.5128], ["Ga", 0.5, 0.5, 0.5128], ["Ga", 0.6667, 0.8333, 0.5128], ["Ga", 0.5, 0.0, 0.5128], ["Ga", 0.6667, 0.3333, 0.5128], ["Ga", 0.8333, 0.6667, 0.5128], ["Ga", 0.8333, 0.1667, 0.5128], ["N", 0.1667, 0.6667, 0.4985], ["N", 0.3333, 1.0, 0.4985], ["N", 0.1667, 0.1667, 0.4985], ["N", 0.3333, 0.5, 0.4985], ["N", 0.5, 0.8333, 0.4985], ["N", 0.5, 0.3333, 0.4985], ["N", 0.6667, 0.6667, 0.4985], ["N", 0.8333, 1.0, 0.4985], ["N", 0.6667, 0.1667, 0.4985], ["N", 0.8333, 0.5, 0.4985], ["N", 0.0, 0.8333, 0.4985], ["N", 1.0, 0.3333, 0.4985], ["Ga", 0.1667, 0.6667, 0.4546], ["Ga", 0.3333, 1.0, 0.4546], ["Ga", 0.1667, 0.1667, 0.4546], ["Ga", 0.3333, 0.5, 0.4546], ["Ga", 0.5, 0.8333, 0.4546], ["Ga", 0.5, 0.3333, 0.4546], ["Ga", 0.6667, 0.6667, 0.4546], ["Ga", 0.8333, 1.0, 0.4546], ["Ga", 0.6667, 0.1667, 0.4546], ["Ga", 0.8333, 0.5, 0.4546], ["Ga", 0.0, 0.8333, 0.4546], ["Ga", 1.0, 0.3333, 0.4546], ["N", 0.0, 0.5, 0.4402], ["N", 0.1667, 0.8333, 0.4402], ["N", 0.0, 0.0, 0.4402], ["N", 0.1667, 0.3333, 0.4402], ["N", 0.3333, 0.6667, 0.4402], ["N", 0.3333, 0.1667, 0.4402], ["N", 0.5, 0.5, 0.4402], ["N", 0.6667, 0.8333, 0.4402], ["N", 0.5, 0.0, 0.4402], ["N", 0.6667, 0.3333, 0.4402], ["N", 0.8333, 0.6667, 0.4402], ["N", 0.8333, 0.1667, 0.4402], ["Ga", 0.0, 0.5, 0.3963], ["Ga", 0.1667, 0.8333, 0.3963], ["Ga", 0.0, 0.0, 0.3963], ["Ga", 0.1667, 0.3333, 0.3963], ["Ga", 0.3333, 0.6667, 0.3963], ["Ga", 0.3333, 0.1667, 0.3963], ["Ga", 0.5, 0.5, 0.3963], ["Ga", 0.6667, 0.8333, 0.3963], ["Ga", 0.5, 0.0, 0.3963], ["Ga", 0.6667, 0.3333, 0.3963], ["Ga", 0.8333, 0.6667, 0.3963], ["Ga", 0.8333, 0.1667, 0.3963], ["N", 0.1667, 0.6667, 0.382], ["N", 0.3333, 1.0, 0.382], ["N", 0.1667, 0.1667, 0.382], ["N", 0.3333, 0.5, 0.382], ["N", 0.5, 0.8333, 0.382], ["N", 0.5, 0.3333, 0.382], ["N", 0.6667, 0.6667, 0.382], ["N", 0.8333, 1.0, 0.382], ["N", 0.6667, 0.1667, 0.382], ["N", 0.8333, 0.5, 0.382], ["N", 0.0, 0.8333, 0.382], ["N", 1.0, 0.3333, 0.382], ["H", 0.3333, 1.0, 0.3591], ["H", 0.1667, 0.1667, 0.3591], ["H", 0.3333, 0.5, 0.3591], ["H", 0.5, 0.8333, 0.3591], ["H", 0.6667, 0.6667, 0.3591], ["H", 0.6667, 0.1667, 0.3591], ["H", 0.8333, 0.5, 0.3591], ["H", 0.0, 0.8333, 0.3591], ["H", 1.0, 0.3333, 0.3591], ["Ga", 0.0013, 0.4992, 0.9982], ["Ga", 0.1643, 0.8307, 0.999], ["Ga", 0.0059, 0.0091, 0.0], ["Ga", 0.173, 0.3423, 0.0], ["Ga", 0.3454, 0.6712, 0.0012], ["Ga", 0.3334, 0.167, 0.0024], ["Ga", 0.5037, 0.5005, 0.0001], ["Ga", 0.6761, 0.8419, 0.0002], ["Ga", 0.5026, 0.004, 0.0014], ["Ga", 0.6717, 0.3361, 0.0026], ["Ga", 0.8368, 0.6662, 0.0008], ["Ga", 0.8364, 0.1716, 0.0021], ["N", 0.1716, 0.6668, 0.0131], ["N", 0.3304, 0.9982, 0.0143], ["N", 0.1694, 0.173, 0.0146], ["N", 0.3397, 0.5027, 0.0149], ["N", 0.5087, 0.8395, 0.0149], ["N", 0.5017, 0.3342, 0.0153], ["N", 0.669, 0.6693, 0.0135], ["N", 0.8407, 0.006, 0.0153], ["N", 0.6692, 0.1689, 0.0159], ["N", 0.8383, 0.5017, 0.0153], ["N", 0.0025, 0.8395, 0.0134], ["N", 0.0055, 0.3363, 0.0144], ["Ga", 0.1669, 0.6663, 0.0576], ["Ga", 0.3325, 0.9991, 0.0583], ["Ga", 0.1665, 0.1675, 0.0585], ["Ga", 0.3342, 0.5001, 0.0586], ["Ga", 0.5015, 0.8341, 0.0585], ["Ga", 0.5004, 0.3339, 0.0588], ["Ga", 0.6668, 0.667, 0.0579], ["Ga", 0.8344, 0.0006, 0.0587], ["Ga", 0.6669, 0.1667, 0.0591], ["Ga", 0.8345, 0.5002, 0.0586], ["Ga", 0.0007, 0.8345, 0.0579], ["Ga", 0.0011, 0.3342, 0.0582], ["N", 0.0, 0.5, 0.0726], ["N", 0.1667, 0.8333, 0.0726], ["N", 0.0, 0.0, 0.0726], ["N", 0.1667, 0.3333, 0.0726], ["N", 0.3333, 0.6667, 0.0726], ["N", 0.3333, 0.1667, 0.0726], ["N", 0.5, 0.5, 0.0726], ["N", 0.6667, 0.8333, 0.0726], ["N", 0.5, 0.0, 0.0726], ["N", 0.6667, 0.3333, 0.0726], ["N", 0.8333, 0.6667, 0.0726], ["N", 0.8333, 0.1667, 0.0726], ["Ga", 0.0, 0.5, 0.1165], ["Ga", 0.1667, 0.8333, 0.1165], ["Ga", 0.0, 0.0, 0.1165], ["Ga", 0.1667, 0.3333, 0.1165], ["Ga", 0.3333, 0.6667, 0.1165], ["Ga", 0.3333, 0.1667, 0.1165], ["Ga", 0.5, 0.5, 0.1165], ["Ga", 0.6667, 0.8333, 0.1165], ["Ga", 0.5, 0.0, 0.1165], ["Ga", 0.6667, 0.3333, 0.1165], ["Ga", 0.8333, 0.6667, 0.1165], ["Ga", 0.8333, 0.1667, 0.1165], ["N", 0.1667, 0.6667, 0.1309], ["N", 0.3333, 1.0, 0.1309], ["N", 0.1667, 0.1667, 0.1309], ["N", 0.3333, 0.5, 0.1309], ["N", 0.5, 0.8333, 0.1309], ["N", 0.5, 0.3333, 0.1309], ["N", 0.6667, 0.6667, 0.1309], ["N", 0.8333, 1.0, 0.1309], ["N", 0.6667, 0.1667, 0.1309], ["N", 0.8333, 0.5, 0.1309], ["N", 0.0, 0.8333, 0.1309], ["N", 1.0, 0.3333, 0.1309], ["Ga", 0.1667, 0.6667, 0.1748], ["Ga", 0.3333, 1.0, 0.1748], ["Ga", 0.1667, 0.1667, 0.1748], ["Ga", 0.3333, 0.5, 0.1748], ["Ga", 0.5, 0.8333, 0.1748], ["Ga", 0.5, 0.3333, 0.1748], ["Ga", 0.6667, 0.6667, 0.1748], ["Ga", 0.8333, 1.0, 0.1748], ["Ga", 0.6667, 0.1667, 0.1748], ["Ga", 0.8333, 0.5, 0.1748], ["Ga", 0.0, 0.8333, 0.1748], ["Ga", 1.0, 0.3333, 0.1748], ["N", 0.0, 0.5, 0.1891], ["N", 0.1667, 0.8333, 0.1891], ["N", 0.0, 0.0, 0.1891], ["N", 0.1667, 0.3333, 0.1891], ["N", 0.3333, 0.6667, 0.1891], ["N", 0.3333, 0.1667, 0.1891], ["N", 0.5, 0.5, 0.1891], ["N", 0.6667, 0.8333, 0.1891], ["N", 0.5, 0.0, 0.1891], ["N", 0.6667, 0.3333, 0.1891], ["N", 0.8333, 0.6667, 0.1891], ["N", 0.8333, 0.1667, 0.1891], ["Ga", 0.0, 0.5, 0.233], ["Ga", 0.1667, 0.8333, 0.233], ["Ga", 0.0, 0.0, 0.233], ["Ga", 0.1667, 0.3333, 0.233], ["Ga", 0.3333, 0.6667, 0.233], ["Ga", 0.3333, 0.1667, 0.233], ["Ga", 0.5, 0.5, 0.233], ["Ga", 0.6667, 0.8333, 0.233], ["Ga", 0.5, 0.0, 0.233], ["Ga", 0.6667, 0.3333, 0.233], ["Ga", 0.8333, 0.6667, 0.233], ["Ga", 0.8333, 0.1667, 0.233], ["N", 0.1667, 0.6667, 0.2474], ["N", 0.3333, 1.0, 0.2474], ["N", 0.1667, 0.1667, 0.2474], ["N", 0.3333, 0.5, 0.2474], ["N", 0.5, 0.8333, 0.2474], ["N", 0.5, 0.3333, 0.2474], ["N", 0.6667, 0.6667, 0.2474], ["N", 0.8333, 1.0, 0.2474], ["N", 0.6667, 0.1667, 0.2474], ["N", 0.8333, 0.5, 0.2474], ["N", 0.0, 0.8333, 0.2474], ["N", 1.0, 0.3333, 0.2474], ["H", 0.3333, 1.0, 0.2703], ["H", 0.1667, 0.1667, 0.2703], ["H", 0.3333, 0.5, 0.2703], ["H", 0.5, 0.8333, 0.2703], ["H", 0.6667, 0.6667, 0.2703], ["H", 0.6667, 0.1667, 0.2703], ["H", 0.8333, 0.5, 0.2703], ["H", 0.0, 0.8333, 0.2703], ["H", 1.0, 0.3333, 0.2703], ["O", 0.7614, 0.7792, 0.743], ["O", 0.9896, 0.5007, 0.6701], ["Tm", 0.8313, 0.6438, 0.8756], ["Al", 0.1452, 0.1615, 0.8295], ["O", 0.012, 0.049, 0.6696], ["Tm", 0.5278, 0.9663, 0.8242], ["O", 0.6396, 0.3108, 0.9617], ["O", 0.6193, 0.5297, 0.8976], ["Al", 0.498, 0.3183, 0.9477], ["O", 0.5263, 0.6399, 0.7824], ["O", 0.0271, 0.0693, 0.9563], ["O", 0.4846, 0.2536, 0.9103], ["Al", 0.4396, 0.3724, 0.8924], ["O", 0.9812, 0.601, 0.906], ["Al", 0.3226, 0.3567, 0.6815], ["O", 0.0138, 0.9912, 0.8193], ["Al", 0.9032, 0.2134, 0.8798], ["O", 0.0389, 0.3403, 0.9046], ["Tm", 0.3393, 0.8306, 0.9356], ["O", 0.3336, 0.3616, 0.7197], ["Tm", 0.6261, 0.632, 0.6983], ["O", 0.7106, 0.9963, 0.8533], ["O", 0.8612, 0.6901, 0.7937], ["O", 0.8069, 0.6526, 0.6731], ["O", 0.6767, 0.8291, 0.6736], ["O", 0.3909, 0.676, 0.9607], ["O", 0.8406, 0.3353, 0.7272], ["Tm", 0.3079, 0.4242, 0.7643], ["O", 0.9324, 0.2699, 0.7768], ["O", 0.8165, 0.1497, 0.961], ["O", 0.5275, 0.9895, 0.9017], ["O", 0.6622, 0.4932, 0.7266], ["Tm", 0.4847, 0.8264, 0.6971], ["O", 0.256, 0.5469, 0.7932], ["Tm", 0.3902, 0.978, 0.7562], ["Al", 0.8758, 0.5566, 0.8143], ["Al", 0.0258, 0.4801, 0.9226], ["O", 0.9832, 0.1891, 0.7177], ["O", 0.5152, 0.484, 0.9576], ["O", 0.5749, 0.1633, 0.7361], ["Al", 0.0145, 0.2089, 0.6795], ["O", 0.8425, 0.6544, 0.9603], ["Tm", 0.0648, 0.3827, 0.8172], ["O", 0.018, 0.9448, 0.7226], ["O", 0.7699, 0.4645, 0.847], ["O", 0.1471, 0.4826, 0.7362], ["Tm", 0.9792, 0.7975, 0.754], ["Tm", 0.7949, 0.9037, 0.8238], ["O", 0.2086, 0.3668, 0.9572], ["Al", 0.1877, 0.3702, 0.8821], ["Tm", 0.1796, 0.0046, 0.6929], ["Tm", 0.7285, 0.2471, 0.7719], ["O", 0.6736, 0.9202, 0.7893], ["O", 0.3967, 0.8178, 0.785], ["Al", 0.6517, 0.9399, 0.8901], ["Al", 0.8571, 0.0303, 0.9441], ["O", 0.316, 0.8016, 0.7261], ["O", 0.2387, 0.2404, 0.9032], ["Al", 0.987, 0.7262, 0.9348], ["Tm", 0.6629, 0.5612, 0.7716], ["O", 0.6711, 0.3237, 0.6735], ["Al", 0.621, 0.8135, 0.7556], ["Tm", 0.1433, 0.8937, 0.822], ["O", 0.4388, 0.3959, 0.8529], ["Tm", 0.8466, 0.9578, 0.7089], ["Tm", 0.1755, 0.69, 0.871], ["Tm", 0.5235, 0.6263, 0.8653], ["O", 0.5206, 0.0072, 0.6713], ["O", 0.1702, 0.3462, 0.6664], ["O", 0.7282, 0.7202, 0.8474], ["Tm", 0.4892, 0.2794, 0.8185], ["O", 0.2359, 0.8688, 0.9005], ["O", 0.4617, 0.3568, 0.7736], ["O", 0.8213, 0.0579, 0.9065], ["O", 0.3303, 0.6681, 0.6694], ["Tm", 0.1614, 0.651, 0.6957], ["O", 0.1657, 0.8277, 0.6713], ["Al", 0.4184, 0.6873, 0.8021], ["O", 0.8948, 0.7881, 0.9123], ["O", 0.0086, 0.6501, 0.7302], ["O", 0.3237, 0.2017, 0.6701], ["O", 0.4771, 0.4938, 0.6674], ["O", 0.191, 0.2834, 0.8006], ["O", 0.0159, 0.5426, 0.8001], ["O", 0.594, 0.7713, 0.9021], ["O", 0.6659, 0.9653, 0.7275], ["O", 0.2783, 0.1161, 0.838], ["O", 0.7828, 0.2771, 0.896], ["O", 0.191, 0.5051, 0.8577], ["Tm", 0.6884, 0.1621, 0.6974], ["O", 0.0131, 0.7036, 0.8454], ["Al", 0.191, 0.2068, 0.9415], ["Tm", 0.3806, 0.0559, 0.8793], ["O", 0.4904, 0.0026, 0.9607], ["O", 0.5654, 0.177, 0.8505], ["O", 0.8719, 0.2783, 0.8442], ["O", 0.1446, 0.8047, 0.9574], ["O", 0.1716, 0.8585, 0.7772], ["Tm", 0.6849, 0.6817, 0.9342], ["Al", 0.7392, 0.3029, 0.8597], ["Al", 0.3072, 0.5309, 0.9367], ["O", 0.3616, 0.4893, 0.9019], ["O", 0.9745, 0.4625, 0.9589], ["O", 0.3176, 0.8882, 0.8443], ["O", 0.2121, 0.6045, 0.9185], ["O", 0.8496, 0.1706, 0.6674], ["O", 0.0694, 0.223, 0.8572], ["Al", 0.9875, 0.3245, 0.7399], ["O", 0.504, 0.6864, 0.7273], ["O", 0.7336, 0.8681, 0.9599], ["Tm", 0.8348, 0.5013, 0.6995], ["O", 0.3269, 0.1928, 0.9606], ["Tm", 0.1739, 0.6552, 0.7666], ["Tm", 0.4709, 0.2808, 0.7291], ["Tm", 0.6639, 0.1659, 0.9343], ["O", 0.5199, 0.1148, 0.7934], ["O", 0.7183, 0.4145, 0.7922], ["O", 0.4727, 0.7484, 0.8378], ["O", 0.3039, 0.076, 0.7305]]}, "structure_after_r2scan": {"lattice_angstrom": [[9.567, 5.524, 0.0], [-9.567, 5.524, 0.0], [0.0, 0.0, 44.581]], "sites_fractional": [["Ga", 0.995, 0.4976, 0.629], ["Ga", 0.1638, 0.8268, 0.63], ["Ga", 0.999, 0.0032, 0.6276], ["Ga", 0.1669, 0.3376, 0.6236], ["Ga", 0.3318, 0.665, 0.6285], ["Ga", 0.3341, 0.171, 0.629], ["Ga", 0.5, 0.5007, 0.6259], ["Ga", 0.6658, 0.8316, 0.631], ["Ga", 0.4987, 0.9995, 0.6299], ["Ga", 0.6651, 0.3318, 0.6318], ["Ga", 0.8291, 0.665, 0.6322], ["Ga", 0.8292, 0.1641, 0.626], ["N", 0.1639, 0.6632, 0.6143], ["N", 0.3307, 0.0003, 0.6163], ["N", 0.1672, 0.168, 0.6134], ["N", 0.3341, 0.5022, 0.6126], ["N", 0.5006, 0.8333, 0.6153], ["N", 0.5016, 0.3327, 0.6147], ["N", 0.6671, 0.6683, 0.6149], ["N", 0.8296, 0.9961, 0.6142], ["N", 0.6637, 0.167, 0.6147], ["N", 0.8286, 0.4997, 0.6156], ["N", 0.9972, 0.8327, 0.6165], ["N", 0.9968, 0.3328, 0.6134], ["Ga", 0.1663, 0.6662, 0.5711], ["Ga", 0.333, 0.9999, 0.5719], ["Ga", 0.1671, 0.1661, 0.5702], ["Ga", 0.3341, 0.5015, 0.5697], ["Ga", 0.5008, 0.8336, 0.5716], ["Ga", 0.5009, 0.3327, 0.5711], ["Ga", 0.6681, 0.668, 0.5714], ["Ga", 0.8322, 0.9985, 0.5708], ["Ga", 0.6655, 0.1672, 0.5712], ["Ga", 0.8319, 0.5, 0.572], ["Ga", 0.9991, 0.8322, 0.572], ["Ga", 0.9991, 0.334, 0.5701], ["N", 0.0, 0.5, 0.5567], ["N", 0.1667, 0.8333, 0.5567], ["N", 0.0, 0.0, 0.5567], ["N", 0.1667, 0.3333, 0.5567], ["N", 0.3333, 0.6667, 0.5567], ["N", 0.3333, 0.1667, 0.5567], ["N", 0.5, 0.5, 0.5567], ["N", 0.6667, 0.8333, 0.5567], ["N", 0.5, 0.0, 0.5567], ["N", 0.6667, 0.3333, 0.5567], ["N", 0.8333, 0.6667, 0.5567], ["N", 0.8333, 0.1667, 0.5567], ["Ga", 0.0, 0.5, 0.5128], ["Ga", 0.1667, 0.8333, 0.5128], ["Ga", 0.0, 0.0, 0.5128], ["Ga", 0.1667, 0.3333, 0.5128], ["Ga", 0.3333, 0.6667, 0.5128], ["Ga", 0.3333, 0.1667, 0.5128], ["Ga", 0.5, 0.5, 0.5128], ["Ga", 0.6667, 0.8333, 0.5128], ["Ga", 0.5, 0.0, 0.5128], ["Ga", 0.6667, 0.3333, 0.5128], ["Ga", 0.8333, 0.6667, 0.5128], ["Ga", 0.8333, 0.1667, 0.5128], ["N", 0.1667, 0.6667, 0.4985], ["N", 0.3333, 1.0, 0.4985], ["N", 0.1667, 0.1667, 0.4985], ["N", 0.3333, 0.5, 0.4985], ["N", 0.5, 0.8333, 0.4985], ["N", 0.5, 0.3333, 0.4985], ["N", 0.6667, 0.6667, 0.4985], ["N", 0.8333, 1.0, 0.4985], ["N", 0.6667, 0.1667, 0.4985], ["N", 0.8333, 0.5, 0.4985], ["N", 0.0, 0.8333, 0.4985], ["N", 1.0, 0.3333, 0.4985], ["Ga", 0.1667, 0.6667, 0.4546], ["Ga", 0.3333, 1.0, 0.4546], ["Ga", 0.1667, 0.1667, 0.4546], ["Ga", 0.3333, 0.5, 0.4546], ["Ga", 0.5, 0.8333, 0.4546], ["Ga", 0.5, 0.3333, 0.4546], ["Ga", 0.6667, 0.6667, 0.4546], ["Ga", 0.8333, 1.0, 0.4546], ["Ga", 0.6667, 0.1667, 0.4546], ["Ga", 0.8333, 0.5, 0.4546], ["Ga", 0.0, 0.8333, 0.4546], ["Ga", 1.0, 0.3333, 0.4546], ["N", 0.0, 0.5, 0.4402], ["N", 0.1667, 0.8333, 0.4402], ["N", 0.0, 0.0, 0.4402], ["N", 0.1667, 0.3333, 0.4402], ["N", 0.3333, 0.6667, 0.4402], ["N", 0.3333, 0.1667, 0.4402], ["N", 0.5, 0.5, 0.4402], ["N", 0.6667, 0.8333, 0.4402], ["N", 0.5, 0.0, 0.4402], ["N", 0.6667, 0.3333, 0.4402], ["N", 0.8333, 0.6667, 0.4402], ["N", 0.8333, 0.1667, 0.4402], ["Ga", 0.0, 0.5, 0.3963], ["Ga", 0.1667, 0.8333, 0.3963], ["Ga", 0.0, 0.0, 0.3963], ["Ga", 0.1667, 0.3333, 0.3963], ["Ga", 0.3333, 0.6667, 0.3963], ["Ga", 0.3333, 0.1667, 0.3963], ["Ga", 0.5, 0.5, 0.3963], ["Ga", 0.6667, 0.8333, 0.3963], ["Ga", 0.5, 0.0, 0.3963], ["Ga", 0.6667, 0.3333, 0.3963], ["Ga", 0.8333, 0.6667, 0.3963], ["Ga", 0.8333, 0.1667, 0.3963], ["N", 0.1667, 0.6667, 0.382], ["N", 0.3333, 1.0, 0.382], ["N", 0.1667, 0.1667, 0.382], ["N", 0.3333, 0.5, 0.382], ["N", 0.5, 0.8333, 0.382], ["N", 0.5, 0.3333, 0.382], ["N", 0.6667, 0.6667, 0.382], ["N", 0.8333, 1.0, 0.382], ["N", 0.6667, 0.1667, 0.382], ["N", 0.8333, 0.5, 0.382], ["N", 0.0, 0.8333, 0.382], ["N", 1.0, 0.3333, 0.382], ["H", 0.3333, 1.0, 0.3591], ["H", 0.1667, 0.1667, 0.3591], ["H", 0.3333, 0.5, 0.3591], ["H", 0.5, 0.8333, 0.3591], ["H", 0.6667, 0.6667, 0.3591], ["H", 0.6667, 0.1667, 0.3591], ["H", 0.8333, 0.5, 0.3591], ["H", 0.0, 0.8333, 0.3591], ["H", 1.0, 0.3333, 0.3591], ["Ga", 0.0002, 0.4972, 0.999], ["Ga", 0.1619, 0.8282, 0.9986], ["Ga", 0.0026, 0.0063, 1.0], ["Ga", 0.1701, 0.3389, 0.0001], ["Ga", 0.3426, 0.6678, 0.0012], ["Ga", 0.3311, 0.1648, 0.0028], ["Ga", 0.5009, 0.4978, 0.0004], ["Ga", 0.6735, 0.8387, 0.0001], ["Ga", 0.4992, 0.0008, 0.0014], ["Ga", 0.6699, 0.3341, 0.0024], ["Ga", 0.8354, 0.664, 0.0006], ["Ga", 0.8331, 0.1691, 0.0011], ["N", 0.1705, 0.6654, 0.0135], ["N", 0.3277, 0.9959, 0.0145], ["N", 0.1666, 0.1702, 0.0148], ["N", 0.3368, 0.4995, 0.0152], ["N", 0.5064, 0.8366, 0.0149], ["N", 0.5001, 0.3322, 0.0156], ["N", 0.6674, 0.6669, 0.0137], ["N", 0.8379, 0.004, 0.0151], ["N", 0.6668, 0.1664, 0.0157], ["N", 0.8366, 0.4995, 0.0155], ["N", 0.0007, 0.8375, 0.0135], ["N", 0.0026, 0.3324, 0.0146], ["Ga", 0.1669, 0.6663, 0.0575], ["Ga", 0.3321, 0.9988, 0.0582], ["Ga", 0.166, 0.1673, 0.0585], ["Ga", 0.3337, 0.4996, 0.0586], ["Ga", 0.5013, 0.8339, 0.0583], ["Ga", 0.5002, 0.3336, 0.0588], ["Ga", 0.6667, 0.6668, 0.0578], ["Ga", 0.8341, 0.0006, 0.0584], ["Ga", 0.6668, 0.1665, 0.0588], ["Ga", 0.8342, 0.5, 0.0586], ["Ga", 0.0005, 0.8344, 0.0577], ["Ga", 0.0005, 0.3334, 0.0581], ["N", 0.0, 0.5, 0.0726], ["N", 0.1667, 0.8333, 0.0726], ["N", 0.0, 0.0, 0.0726], ["N", 0.1667, 0.3333, 0.0726], ["N", 0.3333, 0.6667, 0.0726], ["N", 0.3333, 0.1667, 0.0726], ["N", 0.5, 0.5, 0.0726], ["N", 0.6667, 0.8333, 0.0726], ["N", 0.5, 0.0, 0.0726], ["N", 0.6667, 0.3333, 0.0726], ["N", 0.8333, 0.6667, 0.0726], ["N", 0.8333, 0.1667, 0.0726], ["Ga", 0.0, 0.5, 0.1165], ["Ga", 0.1667, 0.8333, 0.1165], ["Ga", 0.0, 0.0, 0.1165], ["Ga", 0.1667, 0.3333, 0.1165], ["Ga", 0.3333, 0.6667, 0.1165], ["Ga", 0.3333, 0.1667, 0.1165], ["Ga", 0.5, 0.5, 0.1165], ["Ga", 0.6667, 0.8333, 0.1165], ["Ga", 0.5, 0.0, 0.1165], ["Ga", 0.6667, 0.3333, 0.1165], ["Ga", 0.8333, 0.6667, 0.1165], ["Ga", 0.8333, 0.1667, 0.1165], ["N", 0.1667, 0.6667, 0.1309], ["N", 0.3333, 1.0, 0.1309], ["N", 0.1667, 0.1667, 0.1309], ["N", 0.3333, 0.5, 0.1309], ["N", 0.5, 0.8333, 0.1309], ["N", 0.5, 0.3333, 0.1309], ["N", 0.6667, 0.6667, 0.1309], ["N", 0.8333, 1.0, 0.1309], ["N", 0.6667, 0.1667, 0.1309], ["N", 0.8333, 0.5, 0.1309], ["N", 0.0, 0.8333, 0.1309], ["N", 1.0, 0.3333, 0.1309], ["Ga", 0.1667, 0.6667, 0.1748], ["Ga", 0.3333, 1.0, 0.1748], ["Ga", 0.1667, 0.1667, 0.1748], ["Ga", 0.3333, 0.5, 0.1748], ["Ga", 0.5, 0.8333, 0.1748], ["Ga", 0.5, 0.3333, 0.1748], ["Ga", 0.6667, 0.6667, 0.1748], ["Ga", 0.8333, 1.0, 0.1748], ["Ga", 0.6667, 0.1667, 0.1748], ["Ga", 0.8333, 0.5, 0.1748], ["Ga", 0.0, 0.8333, 0.1748], ["Ga", 1.0, 0.3333, 0.1748], ["N", 0.0, 0.5, 0.1891], ["N", 0.1667, 0.8333, 0.1891], ["N", 0.0, 0.0, 0.1891], ["N", 0.1667, 0.3333, 0.1891], ["N", 0.3333, 0.6667, 0.1891], ["N", 0.3333, 0.1667, 0.1891], ["N", 0.5, 0.5, 0.1891], ["N", 0.6667, 0.8333, 0.1891], ["N", 0.5, 0.0, 0.1891], ["N", 0.6667, 0.3333, 0.1891], ["N", 0.8333, 0.6667, 0.1891], ["N", 0.8333, 0.1667, 0.1891], ["Ga", 0.0, 0.5, 0.233], ["Ga", 0.1667, 0.8333, 0.233], ["Ga", 0.0, 0.0, 0.233], ["Ga", 0.1667, 0.3333, 0.233], ["Ga", 0.3333, 0.6667, 0.233], ["Ga", 0.3333, 0.1667, 0.233], ["Ga", 0.5, 0.5, 0.233], ["Ga", 0.6667, 0.8333, 0.233], ["Ga", 0.5, 0.0, 0.233], ["Ga", 0.6667, 0.3333, 0.233], ["Ga", 0.8333, 0.6667, 0.233], ["Ga", 0.8333, 0.1667, 0.233], ["N", 0.1667, 0.6667, 0.2474], ["N", 0.3333, 1.0, 0.2474], ["N", 0.1667, 0.1667, 0.2474], ["N", 0.3333, 0.5, 0.2474], ["N", 0.5, 0.8333, 0.2474], ["N", 0.5, 0.3333, 0.2474], ["N", 0.6667, 0.6667, 0.2474], ["N", 0.8333, 1.0, 0.2474], ["N", 0.6667, 0.1667, 0.2474], ["N", 0.8333, 0.5, 0.2474], ["N", 0.0, 0.8333, 0.2474], ["N", 1.0, 0.3333, 0.2474], ["H", 0.3333, 1.0, 0.2703], ["H", 0.1667, 0.1667, 0.2703], ["H", 0.3333, 0.5, 0.2703], ["H", 0.5, 0.8333, 0.2703], ["H", 0.6667, 0.6667, 0.2703], ["H", 0.6667, 0.1667, 0.2703], ["H", 0.8333, 0.5, 0.2703], ["H", 0.0, 0.8333, 0.2703], ["H", 1.0, 0.3333, 0.2703], ["O", 0.7558, 0.7711, 0.7424], ["O", 0.9821, 0.4913, 0.6696], ["Tm", 0.815, 0.6145, 0.8766], ["Al", 0.1305, 0.139, 0.8315], ["O", 0.0128, 0.0452, 0.6689], ["Tm", 0.507, 0.9401, 0.8248], ["O", 0.6344, 0.3048, 0.962], ["O", 0.6063, 0.5083, 0.8995], ["Al", 0.4941, 0.3143, 0.9479], ["O", 0.4942, 0.5849, 0.7857], ["O", 0.0192, 0.0634, 0.9568], ["O", 0.477, 0.2353, 0.9116], ["Al", 0.4304, 0.3526, 0.893], ["O", 0.9719, 0.5825, 0.9068], ["Al", 0.3197, 0.3525, 0.6816], ["O", 0.9966, 0.9705, 0.8211], ["Al", 0.8962, 0.1979, 0.8805], ["O", 0.03, 0.324, 0.9058], ["Tm", 0.3343, 0.8179, 0.935], ["O", 0.3385, 0.3652, 0.7195], ["Tm", 0.6148, 0.6222, 0.6991], ["O", 0.6869, 0.964, 0.8527], ["O", 0.8496, 0.6745, 0.7944], ["O", 0.7986, 0.6468, 0.6731], ["O", 0.6685, 0.821, 0.6732], ["O", 0.3846, 0.6665, 0.961], ["O", 0.8326, 0.3255, 0.7269], ["Tm", 0.2986, 0.3975, 0.7664], ["O", 0.9248, 0.2551, 0.7758], ["O", 0.8042, 0.1411, 0.9603], ["O", 0.5129, 0.9701, 0.9021], ["O", 0.655, 0.4833, 0.7262], ["Tm", 0.4774, 0.8227, 0.6971], ["O", 0.2378, 0.5241, 0.7922], ["Tm", 0.3743, 0.9646, 0.7572], ["Al", 0.8624, 0.5374, 0.815], ["Al", 0.0222, 0.4671, 0.9236], ["O", 0.9824, 0.1812, 0.7174], ["O", 0.5094, 0.4788, 0.9584], ["O", 0.564, 0.1458, 0.7355], ["Al", 0.0134, 0.2043, 0.6794], ["O", 0.8388, 0.6483, 0.9605], ["Tm", 0.0532, 0.3621, 0.8173], ["O", 0.0097, 0.9283, 0.7209], ["O", 0.7535, 0.4369, 0.8471], ["O", 0.1349, 0.474, 0.7343], ["Tm", 0.9674, 0.7844, 0.7538], ["Tm", 0.7756, 0.8718, 0.8242], ["O", 0.2038, 0.3582, 0.9576], ["Al", 0.178, 0.3514, 0.883], ["Tm", 0.1745, 0.9912, 0.6923], ["Tm", 0.7184, 0.2315, 0.7716], ["O", 0.6518, 0.8861, 0.7892], ["O", 0.3777, 0.7958, 0.7851], ["Al", 0.6379, 0.9211, 0.8901], ["Al", 0.8486, 0.0236, 0.9439], ["O", 0.3077, 0.7943, 0.7255], ["O", 0.2319, 0.2223, 0.9038], ["Al", 0.9822, 0.7146, 0.9343], ["Tm", 0.6497, 0.5411, 0.772], ["O", 0.6651, 0.3163, 0.6733], ["Al", 0.6274, 0.8209, 0.7527], ["Tm", 0.1215, 0.8686, 0.8226], ["O", 0.4273, 0.3722, 0.8538], ["Tm", 0.8457, 0.9501, 0.7066], ["Tm", 0.1643, 0.669, 0.8708], ["Tm", 0.5036, 0.6025, 0.865], ["O", 0.5162, 0.0023, 0.6706], ["O", 0.1681, 0.3422, 0.6663], ["O", 0.7102, 0.6906, 0.8486], ["Tm", 0.4772, 0.2581, 0.8185], ["O", 0.2199, 0.8479, 0.9007], ["O", 0.4511, 0.3258, 0.7724], ["O", 0.8106, 0.0389, 0.9058], ["O", 0.3286, 0.6612, 0.6693], ["Tm", 0.1554, 0.6316, 0.6966], ["O", 0.1596, 0.8127, 0.6708], ["Al", 0.4044, 0.6639, 0.8007], ["O", 0.8856, 0.7703, 0.9114], ["O", 0.9995, 0.6381, 0.73], ["O", 0.322, 0.1966, 0.6709], ["O", 0.4726, 0.4874, 0.6667], ["O", 0.1784, 0.2602, 0.8025], ["O", 0.0002, 0.521, 0.8004], ["O", 0.577, 0.7515, 0.9021], ["O", 0.6706, 0.9657, 0.7264], ["O", 0.2626, 0.0923, 0.8388], ["O", 0.7721, 0.2567, 0.8954], ["O", 0.181, 0.4831, 0.8581], ["Tm", 0.6859, 0.1553, 0.6971], ["O", 0.9949, 0.6759, 0.8458], ["Al", 0.1845, 0.1972, 0.9419], ["Tm", 0.3596, 0.0361, 0.8792], ["O", 0.479, 0.9916, 0.9612], ["O", 0.5485, 0.1516, 0.8509], ["O", 0.8582, 0.2509, 0.844], ["O", 0.1392, 0.7959, 0.9576], ["O", 0.158, 0.8435, 0.7775], ["Tm", 0.6791, 0.6733, 0.9338], ["Al", 0.7244, 0.275, 0.859], ["Al", 0.3045, 0.5208, 0.9369], ["O", 0.3511, 0.4703, 0.9026], ["O", 0.9774, 0.4578, 0.9601], ["O", 0.2986, 0.8661, 0.8448], ["O", 0.2076, 0.5911, 0.9183], ["O", 0.8477, 0.1623, 0.6672], ["O", 0.0576, 0.2029, 0.8591], ["Al", 0.9798, 0.3142, 0.7393], ["O", 0.502, 0.6882, 0.7285], ["O", 0.7279, 0.8609, 0.9599], ["Tm", 0.8287, 0.4957, 0.6996], ["O", 0.3229, 0.1889, 0.9613], ["Tm", 0.1592, 0.6378, 0.7673], ["Tm", 0.4644, 0.2663, 0.7264], ["Tm", 0.6452, 0.1535, 0.9333], ["O", 0.5135, 0.0959, 0.7937], ["O", 0.7063, 0.3973, 0.7926], ["O", 0.4521, 0.7223, 0.8369], ["O", 0.2925, 0.0655, 0.7305]]}, "definitions": "The barrier for holes is the channel's valence edge less the insulator's, and that for electrons is the insulator's conduction edge less the channel's. By our own rule, the glass's valence edge passes over one filled level for every 20 anions, which in oxides usually puts it 0.2 to 0.7 eV under the highest, and with nitrogen can put it further. Its conduction edge passes over up to as many empty levels that are spread over fewer than ten atoms.", "run_times": ["r²SCAN and HSE06 on the channel's crystal in our DFT code (4 atoms): 11 s on 16 vCPUs (Intel Xeon).", "melt, quench and vibrations of the glass with PET-MAD, 6 runs (105 atoms): 1,740 to 2,199 s each on 4 vCPUs (AMD EPYC).", "r²SCAN relaxation of the glass in our DFT code, 6 runs (105 atoms): 150 to 764 s each on 16 vCPUs (Intel Xeon).", "levels of the glass in our DFT code, once with HSE06 and twice with dielectric-dependent PBE0, 6 runs (105 atoms): 295 to 700 s each on 16 vCPUs (Intel Xeon).", "melt and quench of the insulator on the channel with PET-MAD, 10 runs (287 atoms): 1,107 to 1,743 s each on 16 vCPUs (AMD EPYC, Intel Xeon).", "r²SCAN relaxation of the stack in our DFT code, 10 runs (377 atoms): 542 to 1,659 s each on 16 vCPUs (Intel Xeon)."]}